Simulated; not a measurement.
{"material": "amorphous Ti₀.₇B₀.₃O₁.₅₉N₀.₁₈ on GaN", "family": "amorphous insulators on GaN and silicon carbide", "design": {"channel": "GaN", "host": "Ti", "guest": "B", "share": 0.3, "nitrogen": 0.1}, "what": "one periodic stack of amorphous Ti₀.₇B₀.₃O₁.₅₉N₀.₁₈ and GaN(0001), with two interfaces", "formula": "Ga120Ti30B13H18N129O75", "method": "Quenched from the melt with the learned potential PET-MAD, and partly relaxed in r²SCAN with the channel's inner planes held. The barriers use this stack's line-up, HSE06 edges for the channel, and dielectric-dependent PBE0 edges for the vibrating glass. The channel is two mirrored halves, whose backs are capped with hydrogen and face each other across a gap.", "check_against_measurements": {"summary": "Barriers for holes were compared with 18 photoemission values from three groups, mostly of simple oxides on GaN. A change of insulator within one group's values was 0.63 eV off, against 1.03 eV for predicting no change, but among the metal oxides alone it was hardly better than predicting no change. Barriers for electrons failed the same check (1.6 eV off, no better than no change), and oxynitrides, the interface's own dipole and the other properties are unchecked.", "properties": {"barrier for holes": {"bar": "missed, with an error in a change of 0.63 eV, where 0.5 was allowed and predicting no change gives 1.03", "least_change_taken_as_resolved": "0.65 eV"}}, "failed": {"barrier for electrons": "an error in a change of 1.63 eV, against a bar of 0.50 and 1.60 for predicting no change"}}, "known_limit": "Against 12 measured cases on GaN and SiC, ten of this method's conduction edges were within about 0.8 eV, as often high as low. MgO's was about 3 eV too low, and that of an oxide of Al and Ti 1.5 eV too high. So a change in the barrier for electrons between insulators was no better than predicting none.", "caveats": ["By our own rule, a cell is partly crystallised if its cations' strongest Bragg peak is over half a perfect crystal's. Glassy ones have 0.15 to 0.4 of it, and some lie between.", "The hybrid's gaps of these glasses can miss those of real films by about 2 eV either way. Silica's is 9.9 eV against a measured 8.9 (Afanas'ev and Stesmans, 2000), and MgO's barriers on GaN are 2.3 eV for holes and 0.1 for electrons, against a measured 1.2 and 2.8 (Supardan and colleagues, 2019)."], "against_photoemission": "This very pair wasn't compared. In the check's TiO₂ on GaN, the insulator's conduction edge over the channel's valence edge is 0.53 eV above one group's measured value, and the barrier for holes is 0.34 eV above one group's measured value. Nitrogen moves the valence edge, and this design may miss by another amount.", "quench_ps": 13.8, "partly_crystallised": false, "strongest_bragg_peak_of_the_cations": 0.305, "barriers_ev": {"electrons": 1.122, "holes": 0.366}, "r2scan_gap_at_one_k_point_ev": 1.866, "largest_force_left_ev_angstrom": 0.119, "structure_from_learned_potential": {"lattice_angstrom": [[9.567, 5.524, 0.0], [-9.567, 5.524, 0.0], [0.0, 0.0, 45.406]], "sites_fractional": [["Ga", 0.0016, 0.4985, 0.6133], ["Ga", 0.1623, 0.8312, 0.6182], ["Ga", 0.0004, 0.9988, 0.6193], ["Ga", 0.1658, 0.334, 0.6165], ["Ga", 0.3331, 0.6675, 0.6174], ["Ga", 0.3345, 0.1642, 0.6187], ["Ga", 0.4929, 0.4957, 0.6217], ["Ga", 0.6709, 0.835, 0.6169], ["Ga", 0.4973, 0.9972, 0.618], ["Ga", 0.6635, 0.3271, 0.6161], ["Ga", 0.8294, 0.6689, 0.6163], ["Ga", 0.8344, 0.1675, 0.6187], ["N", 0.1676, 0.6684, 0.6031], ["N", 0.331, 0.996, 0.6035], ["N", 0.1676, 0.1656, 0.6045], ["N", 0.3331, 0.5011, 0.6043], ["N", 0.502, 0.8332, 0.6044], ["N", 0.4995, 0.3332, 0.6049], ["N", 0.6613, 0.6636, 0.6035], ["N", 0.8369, 0.0028, 0.6036], ["N", 0.6656, 0.1625, 0.6037], ["N", 0.8303, 0.4993, 0.6037], ["N", 0.9977, 0.8333, 0.6034], ["N", 0.9981, 0.33, 0.602], ["Ga", 0.1677, 0.668, 0.5602], ["Ga", 0.333, 0.9996, 0.5609], ["Ga", 0.1667, 0.1659, 0.5613], ["Ga", 0.3342, 0.5003, 0.5611], ["Ga", 0.5007, 0.8337, 0.561], ["Ga", 0.4993, 0.3338, 0.5613], ["Ga", 0.6654, 0.6659, 0.5609], ["Ga", 0.8344, 0.0007, 0.5609], ["Ga", 0.6668, 0.1657, 0.5607], ["Ga", 0.8323, 0.5001, 0.5603], ["Ga", 0.0, 0.8339, 0.5607], ["Ga", 0.9994, 0.3317, 0.5598], ["N", 0.0, 0.5, 0.5466], ["N", 0.1667, 0.8333, 0.5466], ["N", 0.0, 0.0, 0.5466], ["N", 0.1667, 0.3333, 0.5466], ["N", 0.3333, 0.6667, 0.5466], ["N", 0.3333, 0.1667, 0.5466], ["N", 0.5, 0.5, 0.5466], ["N", 0.6667, 0.8333, 0.5466], ["N", 0.5, 0.0, 0.5466], ["N", 0.6667, 0.3333, 0.5466], ["N", 0.8333, 0.6667, 0.5466], ["N", 0.8333, 0.1667, 0.5466], ["Ga", 0.0, 0.5, 0.5035], ["Ga", 0.1667, 0.8333, 0.5035], ["Ga", 0.0, 0.0, 0.5035], ["Ga", 0.1667, 0.3333, 0.5035], ["Ga", 0.3333, 0.6667, 0.5035], ["Ga", 0.3333, 0.1667, 0.5035], ["Ga", 0.5, 0.5, 0.5035], ["Ga", 0.6667, 0.8333, 0.5035], ["Ga", 0.5, 0.0, 0.5035], ["Ga", 0.6667, 0.3333, 0.5035], ["Ga", 0.8333, 0.6667, 0.5035], ["Ga", 0.8333, 0.1667, 0.5035], ["N", 0.1667, 0.6667, 0.4894], ["N", 0.3333, 1.0, 0.4894], ["N", 0.1667, 0.1667, 0.4894], ["N", 0.3333, 0.5, 0.4894], ["N", 0.5, 0.8333, 0.4894], ["N", 0.5, 0.3333, 0.4894], ["N", 0.6667, 0.6667, 0.4894], ["N", 0.8333, 1.0, 0.4894], ["N", 0.6667, 0.1667, 0.4894], ["N", 0.8333, 0.5, 0.4894], ["N", 0.0, 0.8333, 0.4894], ["N", 1.0, 0.3333, 0.4894], ["Ga", 0.1667, 0.6667, 0.4463], ["Ga", 0.3333, 1.0, 0.4463], ["Ga", 0.1667, 0.1667, 0.4463], ["Ga", 0.3333, 0.5, 0.4463], ["Ga", 0.5, 0.8333, 0.4463], ["Ga", 0.5, 0.3333, 0.4463], ["Ga", 0.6667, 0.6667, 0.4463], ["Ga", 0.8333, 1.0, 0.4463], ["Ga", 0.6667, 0.1667, 0.4463], ["Ga", 0.8333, 0.5, 0.4463], ["Ga", 0.0, 0.8333, 0.4463], ["Ga", 1.0, 0.3333, 0.4463], ["N", 0.0, 0.5, 0.4322], ["N", 0.1667, 0.8333, 0.4322], ["N", 0.0, 0.0, 0.4322], ["N", 0.1667, 0.3333, 0.4322], ["N", 0.3333, 0.6667, 0.4322], ["N", 0.3333, 0.1667, 0.4322], ["N", 0.5, 0.5, 0.4322], ["N", 0.6667, 0.8333, 0.4322], ["N", 0.5, 0.0, 0.4322], ["N", 0.6667, 0.3333, 0.4322], ["N", 0.8333, 0.6667, 0.4322], ["N", 0.8333, 0.1667, 0.4322], ["Ga", 0.0, 0.5, 0.3891], ["Ga", 0.1667, 0.8333, 0.3891], ["Ga", 0.0, 0.0, 0.3891], ["Ga", 0.1667, 0.3333, 0.3891], ["Ga", 0.3333, 0.6667, 0.3891], ["Ga", 0.3333, 0.1667, 0.3891], ["Ga", 0.5, 0.5, 0.3891], ["Ga", 0.6667, 0.8333, 0.3891], ["Ga", 0.5, 0.0, 0.3891], ["Ga", 0.6667, 0.3333, 0.3891], ["Ga", 0.8333, 0.6667, 0.3891], ["Ga", 0.8333, 0.1667, 0.3891], ["N", 0.1667, 0.6667, 0.375], ["N", 0.3333, 1.0, 0.375], ["N", 0.1667, 0.1667, 0.375], ["N", 0.3333, 0.5, 0.375], ["N", 0.5, 0.8333, 0.375], ["N", 0.5, 0.3333, 0.375], ["N", 0.6667, 0.6667, 0.375], ["N", 0.8333, 1.0, 0.375], ["N", 0.6667, 0.1667, 0.375], ["N", 0.8333, 0.5, 0.375], ["N", 0.0, 0.8333, 0.375], ["N", 1.0, 0.3333, 0.375], ["H", 0.3333, 1.0, 0.3526], ["H", 0.1667, 0.1667, 0.3526], ["H", 0.3333, 0.5, 0.3526], ["H", 0.5, 0.8333, 0.3526], ["H", 0.6667, 0.6667, 0.3526], ["H", 0.6667, 0.1667, 0.3526], ["H", 0.8333, 0.5, 0.3526], ["H", 0.0, 0.8333, 0.3526], ["H", 1.0, 0.3333, 0.3526], ["Ga", 0.0015, 0.5019, 0.9985], ["Ga", 0.1673, 0.83, 0.0005], ["Ga", 0.9957, 0.9974, 0.9998], ["Ga", 0.1664, 0.3317, 0.9989], ["Ga", 0.3364, 0.6676, 0.9985], ["Ga", 0.3318, 0.1642, 0.0077], ["Ga", 0.5058, 0.4982, 0.9986], ["Ga", 0.6675, 0.8341, 0.0001], ["Ga", 0.5042, 0.9994, 0.9994], ["Ga", 0.6684, 0.3351, 0.9998], ["Ga", 0.8379, 0.6725, 0.0012], ["Ga", 0.8345, 0.1667, 0.0002], ["N", 0.1686, 0.6639, 0.014], ["N", 0.335, 0.998, 0.0136], ["N", 0.1648, 0.1646, 0.0144], ["N", 0.3365, 0.4975, 0.0117], ["N", 0.5001, 0.8327, 0.015], ["N", 0.5006, 0.3301, 0.0148], ["N", 0.6678, 0.6665, 0.0138], ["N", 0.8322, 0.001, 0.0149], ["N", 0.6682, 0.1692, 0.0136], ["N", 0.8335, 0.5021, 0.0138], ["N", 0.0052, 0.837, 0.0153], ["N", 0.0025, 0.3358, 0.0137], ["Ga", 0.167, 0.6655, 0.0568], ["Ga", 0.3337, 0.9977, 0.0578], ["Ga", 0.1644, 0.1664, 0.0579], ["Ga", 0.3339, 0.5001, 0.056], ["Ga", 0.5, 0.8328, 0.0571], ["Ga", 0.502, 0.3349, 0.0581], ["Ga", 0.6669, 0.6671, 0.0569], ["Ga", 0.8327, 0.0, 0.0574], ["Ga", 0.6671, 0.1669, 0.0568], ["Ga", 0.834, 0.5005, 0.0569], ["Ga", 0.0008, 0.8341, 0.0576], ["Ga", 0.0003, 0.3341, 0.0567], ["N", 0.0, 0.5, 0.0713], ["N", 0.1667, 0.8333, 0.0713], ["N", 0.0, 0.0, 0.0713], ["N", 0.1667, 0.3333, 0.0713], ["N", 0.3333, 0.6667, 0.0713], ["N", 0.3333, 0.1667, 0.0713], ["N", 0.5, 0.5, 0.0713], ["N", 0.6667, 0.8333, 0.0713], ["N", 0.5, 0.0, 0.0713], ["N", 0.6667, 0.3333, 0.0713], ["N", 0.8333, 0.6667, 0.0713], ["N", 0.8333, 0.1667, 0.0713], ["Ga", 0.0, 0.5, 0.1144], ["Ga", 0.1667, 0.8333, 0.1144], ["Ga", 0.0, 0.0, 0.1144], ["Ga", 0.1667, 0.3333, 0.1144], ["Ga", 0.3333, 0.6667, 0.1144], ["Ga", 0.3333, 0.1667, 0.1144], ["Ga", 0.5, 0.5, 0.1144], ["Ga", 0.6667, 0.8333, 0.1144], ["Ga", 0.5, 0.0, 0.1144], ["Ga", 0.6667, 0.3333, 0.1144], ["Ga", 0.8333, 0.6667, 0.1144], ["Ga", 0.8333, 0.1667, 0.1144], ["N", 0.1667, 0.6667, 0.1285], ["N", 0.3333, 1.0, 0.1285], ["N", 0.1667, 0.1667, 0.1285], ["N", 0.3333, 0.5, 0.1285], ["N", 0.5, 0.8333, 0.1285], ["N", 0.5, 0.3333, 0.1285], ["N", 0.6667, 0.6667, 0.1285], ["N", 0.8333, 1.0, 0.1285], ["N", 0.6667, 0.1667, 0.1285], ["N", 0.8333, 0.5, 0.1285], ["N", 0.0, 0.8333, 0.1285], ["N", 1.0, 0.3333, 0.1285], ["Ga", 0.1667, 0.6667, 0.1716], ["Ga", 0.3333, 1.0, 0.1716], ["Ga", 0.1667, 0.1667, 0.1716], ["Ga", 0.3333, 0.5, 0.1716], ["Ga", 0.5, 0.8333, 0.1716], ["Ga", 0.5, 0.3333, 0.1716], ["Ga", 0.6667, 0.6667, 0.1716], ["Ga", 0.8333, 1.0, 0.1716], ["Ga", 0.6667, 0.1667, 0.1716], ["Ga", 0.8333, 0.5, 0.1716], ["Ga", 0.0, 0.8333, 0.1716], ["Ga", 1.0, 0.3333, 0.1716], ["N", 0.0, 0.5, 0.1857], ["N", 0.1667, 0.8333, 0.1857], ["N", 0.0, 0.0, 0.1857], ["N", 0.1667, 0.3333, 0.1857], ["N", 0.3333, 0.6667, 0.1857], ["N", 0.3333, 0.1667, 0.1857], ["N", 0.5, 0.5, 0.1857], ["N", 0.6667, 0.8333, 0.1857], ["N", 0.5, 0.0, 0.1857], ["N", 0.6667, 0.3333, 0.1857], ["N", 0.8333, 0.6667, 0.1857], ["N", 0.8333, 0.1667, 0.1857], ["Ga", 0.0, 0.5, 0.2288], ["Ga", 0.1667, 0.8333, 0.2288], ["Ga", 0.0, 0.0, 0.2288], ["Ga", 0.1667, 0.3333, 0.2288], ["Ga", 0.3333, 0.6667, 0.2288], ["Ga", 0.3333, 0.1667, 0.2288], ["Ga", 0.5, 0.5, 0.2288], ["Ga", 0.6667, 0.8333, 0.2288], ["Ga", 0.5, 0.0, 0.2288], ["Ga", 0.6667, 0.3333, 0.2288], ["Ga", 0.8333, 0.6667, 0.2288], ["Ga", 0.8333, 0.1667, 0.2288], ["N", 0.1667, 0.6667, 0.2429], ["N", 0.3333, 1.0, 0.2429], ["N", 0.1667, 0.1667, 0.2429], ["N", 0.3333, 0.5, 0.2429], ["N", 0.5, 0.8333, 0.2429], ["N", 0.5, 0.3333, 0.2429], ["N", 0.6667, 0.6667, 0.2429], ["N", 0.8333, 1.0, 0.2429], ["N", 0.6667, 0.1667, 0.2429], ["N", 0.8333, 0.5, 0.2429], ["N", 0.0, 0.8333, 0.2429], ["N", 1.0, 0.3333, 0.2429], ["H", 0.3333, 1.0, 0.2654], ["H", 0.1667, 0.1667, 0.2654], ["H", 0.3333, 0.5, 0.2654], ["H", 0.5, 0.8333, 0.2654], ["H", 0.6667, 0.6667, 0.2654], ["H", 0.6667, 0.1667, 0.2654], ["H", 0.8333, 0.5, 0.2654], ["H", 0.0, 0.8333, 0.2654], ["H", 1.0, 0.3333, 0.2654], ["O", 0.9254, 0.5151, 0.7488], ["O", 0.4869, 0.0028, 0.6587], ["O", 0.1608, 0.8101, 0.96], ["O", 0.326, 0.6753, 0.6578], ["O", 0.0288, 0.1182, 0.8147], ["O", 0.4633, 0.3169, 0.8016], ["Ti", 0.0673, 0.5896, 0.8233], ["O", 0.7423, 0.9711, 0.8257], ["O", 0.829, 0.4121, 0.9028], ["Ti", 0.1632, 0.9263, 0.7701], ["B", 0.1758, 0.1338, 0.8887], ["O", 0.9782, 0.4744, 0.6537], ["B", 0.4747, 0.7572, 0.879], ["O", 0.2513, 0.1145, 0.7624], ["O", 0.1358, 0.8173, 0.6587], ["O", 0.3012, 0.2521, 0.7067], ["Ti", 0.572, 0.2699, 0.8228], ["O", 0.8798, 0.7195, 0.961], ["O", 0.7037, 0.0254, 0.7066], ["O", 0.1404, 0.2837, 0.9593], ["B", 0.0388, 0.1716, 0.7356], ["O", 0.424, 0.6049, 0.8104], ["O", 0.3038, 0.2208, 0.8998], ["B", 0.2853, 0.5097, 0.8032], ["O", 0.5625, 0.7766, 0.7069], ["O", 0.3256, 0.8276, 0.7115], ["N", 0.9661, 0.9845, 0.9588], ["O", 0.9738, 0.8901, 0.7871], ["O", 0.539, 0.4671, 0.9607], ["Ti", 0.0733, 0.9905, 0.8276], ["O", 0.8506, 0.1882, 0.9594], ["Ti", 0.477, 0.4695, 0.8252], ["O", 0.6733, 0.3466, 0.9576], ["O", 0.6754, 0.3248, 0.6579], ["O", 0.75, 0.3505, 0.8026], ["Ti", 0.6779, 0.9895, 0.8627], ["O", 0.2127, 0.7548, 0.8378], ["Ti", 0.1887, 0.1873, 0.6753], ["O", 0.1633, 0.0778, 0.861], ["O", 0.5101, 0.1379, 0.7045], ["O", 0.7189, 0.859, 0.6574], ["Ti", 0.0275, 0.6875, 0.9376], ["O", 0.2133, 0.9612, 0.8101], ["B", 0.5973, 0.9053, 0.7188], ["Ti", 0.0117, 0.3461, 0.684], ["O", 0.3036, 0.1034, 0.6583], ["O", 0.552, 0.5777, 0.6597], ["O", 0.5116, 0.9894, 0.9594], ["B", 0.4256, 0.0359, 0.8689], ["O", 0.6309, 0.5393, 0.708], ["Ti", 0.6749, 0.7194, 0.6845], ["N", 0.8306, 0.167, 0.6612], ["Ti", 0.3097, 0.2964, 0.7657], ["O", 0.7514, 0.1795, 0.8619], ["Ti", 0.0002, 0.1591, 0.9385], ["Ti", 0.3766, 0.9198, 0.8067], ["O", 0.0548, 0.0964, 0.9038], ["B", 0.5945, 0.4044, 0.9447], ["Ti", 0.854, 0.825, 0.7548], ["Ti", 0.5109, 0.8404, 0.9433], ["O", 0.1279, 0.5122, 0.7023], ["O", 0.5381, 0.8573, 0.9011], ["B", 0.9893, 0.6483, 0.7609], ["O", 0.2825, 0.382, 0.7998], ["B", 0.936, 0.8531, 0.9476], ["O", 0.1011, 0.6858, 0.9011], ["Ti", 0.9019, 0.3361, 0.8777], ["O", 0.9116, 0.5962, 0.8389], ["B", 0.7974, 0.275, 0.792], ["Ti", 0.6012, 0.7882, 0.8116], ["Ti", 0.4379, 0.4266, 0.6923], ["Ti", 0.0258, 0.8464, 0.6849], ["Ti", 0.2494, 0.7729, 0.8781], ["N", 0.3084, 0.8852, 0.7649], ["O", 0.1812, 0.5355, 0.8011], ["O", 0.3534, 0.3434, 0.6555], ["Ti", 0.8393, 0.4968, 0.6692], ["O", 0.3357, 0.6679, 0.8807], ["O", 0.1723, 0.9646, 0.7053], ["N", 0.0161, 0.1857, 0.7043], ["N", 0.0112, 0.0023, 0.662], ["O", 0.8455, 0.8366, 0.7073], ["O", 0.4843, 0.8446, 0.7994], ["B", 0.9014, 0.4939, 0.7196], ["N", 0.8452, 0.1961, 0.7826], ["O", 0.3218, 0.9602, 0.8885], ["O", 0.9568, 0.2818, 0.9112], ["O", 0.1495, 0.2792, 0.7497], ["O", 0.7534, 0.6889, 0.8848], ["O", 0.0407, 0.668, 0.788], ["O", 0.7283, 0.8598, 0.7767], ["O", 0.6526, 0.8323, 0.9601], ["O", 0.4752, 0.9618, 0.8534], ["O", 0.3597, 0.6909, 0.9585], ["O", 0.1221, 0.3159, 0.6566], ["Ti", 0.8752, 0.0541, 0.791], ["O", 0.925, 0.8467, 0.848], ["Ti", 0.8865, 0.8692, 0.8867], ["O", 0.6595, 0.6478, 0.8196], ["Ti", 0.6855, 0.1889, 0.6868], ["N", 0.9777, 0.5097, 0.9568], ["O", 0.7179, 0.6356, 0.755], ["O", 0.8305, 0.6601, 0.6578], ["O", 0.4734, 0.1742, 0.8617], ["O", 0.799, 0.9711, 0.8864], ["Ti", 0.8532, 0.3476, 0.9385], ["B", 0.6111, 0.5367, 0.7388], ["B", 0.383, 0.8754, 0.7405], ["O", 0.4807, 0.4364, 0.7476], ["O", 0.9486, 0.048, 0.7499], ["O", 0.9315, 0.6077, 0.7016], ["O", 0.5227, 0.9151, 0.7417], ["O", 0.3932, 0.4261, 0.8605], ["N", 0.6156, 0.4307, 0.848], ["N", 0.8349, 0.359, 0.7036], ["Ti", 0.3582, 0.0074, 0.6847], ["O", 0.5592, 0.7779, 0.8553], ["O", 0.5055, 0.0992, 0.8044], ["Ti", 0.7705, 0.6218, 0.8481], ["O", 0.0253, 0.4445, 0.8502], ["Ti", 0.3085, 0.6523, 0.6954], ["Ti", 0.4719, 0.3364, 0.882], ["Ti", 0.8639, 0.0345, 0.6816], ["O", 0.5772, 0.3938, 0.9149], ["O", 0.0066, 0.7674, 0.7459], ["O", 0.9751, 0.8343, 0.9193], ["O", 0.3638, 0.5245, 0.7041]]}, "structure_after_r2scan": {"lattice_angstrom": [[9.567, 5.524, 0.0], [-9.567, 5.524, 0.0], [0.0, 0.0, 45.406]], "sites_fractional": [["Ga", 0.9984, 0.4968, 0.6146], ["Ga", 0.1638, 0.8309, 0.6185], ["Ga", 0.9996, 0.9995, 0.6184], ["Ga", 0.1638, 0.3327, 0.6178], ["Ga", 0.33, 0.6652, 0.6177], ["Ga", 0.3325, 0.1632, 0.6183], ["Ga", 0.4949, 0.499, 0.6219], ["Ga", 0.6695, 0.8326, 0.6171], ["Ga", 0.4967, 0.9975, 0.6177], ["Ga", 0.661, 0.3266, 0.6166], ["Ga", 0.8297, 0.6665, 0.6161], ["Ga", 0.8316, 0.1668, 0.6177], ["N", 0.1643, 0.6661, 0.6033], ["N", 0.3304, 0.9961, 0.6033], ["N", 0.1673, 0.1668, 0.6042], ["N", 0.3318, 0.4991, 0.6048], ["N", 0.5002, 0.8316, 0.6048], ["N", 0.4972, 0.3338, 0.6053], ["N", 0.6623, 0.6635, 0.6035], ["N", 0.8342, 0.0012, 0.6034], ["N", 0.6634, 0.1629, 0.6032], ["N", 0.8284, 0.4972, 0.6034], ["N", 0.9984, 0.8324, 0.6036], ["N", 0.9977, 0.3306, 0.6024], ["Ga", 0.1669, 0.6675, 0.5605], ["Ga", 0.3328, 0.9995, 0.5608], ["Ga", 0.1667, 0.1666, 0.5612], ["Ga", 0.3337, 0.4997, 0.5615], ["Ga", 0.5004, 0.8334, 0.5612], ["Ga", 0.4992, 0.3341, 0.5615], ["Ga", 0.6655, 0.6658, 0.5609], ["Ga", 0.834, 0.0004, 0.5607], ["Ga", 0.6664, 0.166, 0.5605], ["Ga", 0.8323, 0.4997, 0.5603], ["Ga", 0.0003, 0.8337, 0.5608], ["Ga", 0.9998, 0.3323, 0.5601], ["N", 0.0, 0.5, 0.5466], ["N", 0.1667, 0.8333, 0.5466], ["N", 0.0, 0.0, 0.5466], ["N", 0.1667, 0.3333, 0.5466], ["N", 0.3333, 0.6667, 0.5466], ["N", 0.3333, 0.1667, 0.5466], ["N", 0.5, 0.5, 0.5466], ["N", 0.6667, 0.8333, 0.5466], ["N", 0.5, 0.0, 0.5466], ["N", 0.6667, 0.3333, 0.5466], ["N", 0.8333, 0.6667, 0.5466], ["N", 0.8333, 0.1667, 0.5466], ["Ga", 0.0, 0.5, 0.5035], ["Ga", 0.1667, 0.8333, 0.5035], ["Ga", 0.0, 0.0, 0.5035], ["Ga", 0.1667, 0.3333, 0.5035], ["Ga", 0.3333, 0.6667, 0.5035], ["Ga", 0.3333, 0.1667, 0.5035], ["Ga", 0.5, 0.5, 0.5035], ["Ga", 0.6667, 0.8333, 0.5035], ["Ga", 0.5, 0.0, 0.5035], ["Ga", 0.6667, 0.3333, 0.5035], ["Ga", 0.8333, 0.6667, 0.5035], ["Ga", 0.8333, 0.1667, 0.5035], ["N", 0.1667, 0.6667, 0.4894], ["N", 0.3333, 1.0, 0.4894], ["N", 0.1667, 0.1667, 0.4894], ["N", 0.3333, 0.5, 0.4894], ["N", 0.5, 0.8333, 0.4894], ["N", 0.5, 0.3333, 0.4894], ["N", 0.6667, 0.6667, 0.4894], ["N", 0.8333, 1.0, 0.4894], ["N", 0.6667, 0.1667, 0.4894], ["N", 0.8333, 0.5, 0.4894], ["N", 0.0, 0.8333, 0.4894], ["N", 1.0, 0.3333, 0.4894], ["Ga", 0.1667, 0.6667, 0.4463], ["Ga", 0.3333, 1.0, 0.4463], ["Ga", 0.1667, 0.1667, 0.4463], ["Ga", 0.3333, 0.5, 0.4463], ["Ga", 0.5, 0.8333, 0.4463], ["Ga", 0.5, 0.3333, 0.4463], ["Ga", 0.6667, 0.6667, 0.4463], ["Ga", 0.8333, 1.0, 0.4463], ["Ga", 0.6667, 0.1667, 0.4463], ["Ga", 0.8333, 0.5, 0.4463], ["Ga", 0.0, 0.8333, 0.4463], ["Ga", 1.0, 0.3333, 0.4463], ["N", 0.0, 0.5, 0.4322], ["N", 0.1667, 0.8333, 0.4322], ["N", 0.0, 0.0, 0.4322], ["N", 0.1667, 0.3333, 0.4322], ["N", 0.3333, 0.6667, 0.4322], ["N", 0.3333, 0.1667, 0.4322], ["N", 0.5, 0.5, 0.4322], ["N", 0.6667, 0.8333, 0.4322], ["N", 0.5, 0.0, 0.4322], ["N", 0.6667, 0.3333, 0.4322], ["N", 0.8333, 0.6667, 0.4322], ["N", 0.8333, 0.1667, 0.4322], ["Ga", 0.0, 0.5, 0.3891], ["Ga", 0.1667, 0.8333, 0.3891], ["Ga", 0.0, 0.0, 0.3891], ["Ga", 0.1667, 0.3333, 0.3891], ["Ga", 0.3333, 0.6667, 0.3891], ["Ga", 0.3333, 0.1667, 0.3891], ["Ga", 0.5, 0.5, 0.3891], ["Ga", 0.6667, 0.8333, 0.3891], ["Ga", 0.5, 0.0, 0.3891], ["Ga", 0.6667, 0.3333, 0.3891], ["Ga", 0.8333, 0.6667, 0.3891], ["Ga", 0.8333, 0.1667, 0.3891], ["N", 0.1667, 0.6667, 0.375], ["N", 0.3333, 1.0, 0.375], ["N", 0.1667, 0.1667, 0.375], ["N", 0.3333, 0.5, 0.375], ["N", 0.5, 0.8333, 0.375], ["N", 0.5, 0.3333, 0.375], ["N", 0.6667, 0.6667, 0.375], ["N", 0.8333, 1.0, 0.375], ["N", 0.6667, 0.1667, 0.375], ["N", 0.8333, 0.5, 0.375], ["N", 0.0, 0.8333, 0.375], ["N", 1.0, 0.3333, 0.375], ["H", 0.3333, 1.0, 0.3526], ["H", 0.1667, 0.1667, 0.3526], ["H", 0.3333, 0.5, 0.3526], ["H", 0.5, 0.8333, 0.3526], ["H", 0.6667, 0.6667, 0.3526], ["H", 0.6667, 0.1667, 0.3526], ["H", 0.8333, 0.5, 0.3526], ["H", 0.0, 0.8333, 0.3526], ["H", 1.0, 0.3333, 0.3526], ["Ga", 0.0015, 0.503, 0.9984], ["Ga", 0.1682, 0.8311, 0.0003], ["Ga", 0.9967, 0.9992, 0.9998], ["Ga", 0.1677, 0.3342, 0.9997], ["Ga", 0.3379, 0.6694, 0.9984], ["Ga", 0.3325, 0.1659, 0.0073], ["Ga", 0.5074, 0.4999, 0.9983], ["Ga", 0.6687, 0.8364, 0.0005], ["Ga", 0.5053, 0.001, 0.9991], ["Ga", 0.669, 0.3367, 0.9997], ["Ga", 0.839, 0.6746, 0.0002], ["Ga", 0.8354, 0.1691, 0.0005], ["N", 0.1696, 0.6651, 0.0139], ["N", 0.3361, 0.9996, 0.0134], ["N", 0.1657, 0.1661, 0.0147], ["N", 0.3389, 0.5, 0.0121], ["N", 0.5011, 0.8347, 0.0151], ["N", 0.5013, 0.3316, 0.0148], ["N", 0.6694, 0.6684, 0.0137], ["N", 0.8334, 0.0032, 0.0151], ["N", 0.6685, 0.1706, 0.0137], ["N", 0.8339, 0.5044, 0.0137], ["N", 0.0061, 0.838, 0.0151], ["N", 0.0034, 0.3382, 0.0141], ["Ga", 0.167, 0.6655, 0.0566], ["Ga", 0.3339, 0.9979, 0.0575], ["Ga", 0.1644, 0.1664, 0.0578], ["Ga", 0.3344, 0.5006, 0.0559], ["Ga", 0.5, 0.8331, 0.0571], ["Ga", 0.5021, 0.335, 0.0579], ["Ga", 0.6673, 0.6673, 0.0567], ["Ga", 0.8327, 0.0003, 0.0573], ["Ga", 0.6669, 0.167, 0.0567], ["Ga", 0.834, 0.5011, 0.0567], ["Ga", 0.0007, 0.834, 0.0573], ["Ga", 0.0003, 0.3345, 0.0568], ["N", 0.0, 0.5, 0.0713], ["N", 0.1667, 0.8333, 0.0713], ["N", 0.0, 0.0, 0.0713], ["N", 0.1667, 0.3333, 0.0713], ["N", 0.3333, 0.6667, 0.0713], ["N", 0.3333, 0.1667, 0.0713], ["N", 0.5, 0.5, 0.0713], ["N", 0.6667, 0.8333, 0.0713], ["N", 0.5, 0.0, 0.0713], ["N", 0.6667, 0.3333, 0.0713], ["N", 0.8333, 0.6667, 0.0713], ["N", 0.8333, 0.1667, 0.0713], ["Ga", 0.0, 0.5, 0.1144], ["Ga", 0.1667, 0.8333, 0.1144], ["Ga", 0.0, 0.0, 0.1144], ["Ga", 0.1667, 0.3333, 0.1144], ["Ga", 0.3333, 0.6667, 0.1144], ["Ga", 0.3333, 0.1667, 0.1144], ["Ga", 0.5, 0.5, 0.1144], ["Ga", 0.6667, 0.8333, 0.1144], ["Ga", 0.5, 0.0, 0.1144], ["Ga", 0.6667, 0.3333, 0.1144], ["Ga", 0.8333, 0.6667, 0.1144], ["Ga", 0.8333, 0.1667, 0.1144], ["N", 0.1667, 0.6667, 0.1285], ["N", 0.3333, 1.0, 0.1285], ["N", 0.1667, 0.1667, 0.1285], ["N", 0.3333, 0.5, 0.1285], ["N", 0.5, 0.8333, 0.1285], ["N", 0.5, 0.3333, 0.1285], ["N", 0.6667, 0.6667, 0.1285], ["N", 0.8333, 1.0, 0.1285], ["N", 0.6667, 0.1667, 0.1285], ["N", 0.8333, 0.5, 0.1285], ["N", 0.0, 0.8333, 0.1285], ["N", 1.0, 0.3333, 0.1285], ["Ga", 0.1667, 0.6667, 0.1716], ["Ga", 0.3333, 1.0, 0.1716], ["Ga", 0.1667, 0.1667, 0.1716], ["Ga", 0.3333, 0.5, 0.1716], ["Ga", 0.5, 0.8333, 0.1716], ["Ga", 0.5, 0.3333, 0.1716], ["Ga", 0.6667, 0.6667, 0.1716], ["Ga", 0.8333, 1.0, 0.1716], ["Ga", 0.6667, 0.1667, 0.1716], ["Ga", 0.8333, 0.5, 0.1716], ["Ga", 0.0, 0.8333, 0.1716], ["Ga", 1.0, 0.3333, 0.1716], ["N", 0.0, 0.5, 0.1857], ["N", 0.1667, 0.8333, 0.1857], ["N", 0.0, 0.0, 0.1857], ["N", 0.1667, 0.3333, 0.1857], ["N", 0.3333, 0.6667, 0.1857], ["N", 0.3333, 0.1667, 0.1857], ["N", 0.5, 0.5, 0.1857], ["N", 0.6667, 0.8333, 0.1857], ["N", 0.5, 0.0, 0.1857], ["N", 0.6667, 0.3333, 0.1857], ["N", 0.8333, 0.6667, 0.1857], ["N", 0.8333, 0.1667, 0.1857], ["Ga", 0.0, 0.5, 0.2288], ["Ga", 0.1667, 0.8333, 0.2288], ["Ga", 0.0, 0.0, 0.2288], ["Ga", 0.1667, 0.3333, 0.2288], ["Ga", 0.3333, 0.6667, 0.2288], ["Ga", 0.3333, 0.1667, 0.2288], ["Ga", 0.5, 0.5, 0.2288], ["Ga", 0.6667, 0.8333, 0.2288], ["Ga", 0.5, 0.0, 0.2288], ["Ga", 0.6667, 0.3333, 0.2288], ["Ga", 0.8333, 0.6667, 0.2288], ["Ga", 0.8333, 0.1667, 0.2288], ["N", 0.1667, 0.6667, 0.2429], ["N", 0.3333, 1.0, 0.2429], ["N", 0.1667, 0.1667, 0.2429], ["N", 0.3333, 0.5, 0.2429], ["N", 0.5, 0.8333, 0.2429], ["N", 0.5, 0.3333, 0.2429], ["N", 0.6667, 0.6667, 0.2429], ["N", 0.8333, 1.0, 0.2429], ["N", 0.6667, 0.1667, 0.2429], ["N", 0.8333, 0.5, 0.2429], ["N", 0.0, 0.8333, 0.2429], ["N", 1.0, 0.3333, 0.2429], ["H", 0.3333, 1.0, 0.2654], ["H", 0.1667, 0.1667, 0.2654], ["H", 0.3333, 0.5, 0.2654], ["H", 0.5, 0.8333, 0.2654], ["H", 0.6667, 0.6667, 0.2654], ["H", 0.6667, 0.1667, 0.2654], ["H", 0.8333, 0.5, 0.2654], ["H", 0.0, 0.8333, 0.2654], ["H", 1.0, 0.3333, 0.2654], ["O", 0.9196, 0.4905, 0.7508], ["O", 0.4853, 0.0079, 0.6581], ["O", 0.166, 0.8104, 0.9601], ["O", 0.3051, 0.6611, 0.6575], ["O", 0.0231, 0.0914, 0.817], ["O", 0.4927, 0.2965, 0.8011], ["Ti", 0.0749, 0.5606, 0.8238], ["O", 0.736, 0.9446, 0.8252], ["O", 0.8217, 0.4, 0.9023], ["Ti", 0.1702, 0.9102, 0.7713], ["B", 0.169, 0.1051, 0.8909], ["O", 0.9667, 0.4683, 0.6547], ["B", 0.4885, 0.7463, 0.8812], ["O", 0.2493, 0.0971, 0.7608], ["O", 0.1546, 0.8284, 0.6594], ["O", 0.2801, 0.2673, 0.7109], ["Ti", 0.5906, 0.2454, 0.8237], ["O", 0.884, 0.7246, 0.9604], ["O", 0.6823, 0.0135, 0.704], ["O", 0.1455, 0.2918, 0.9604], ["B", 0.002, 0.1354, 0.7352], ["O", 0.4208, 0.5685, 0.8138], ["O", 0.3054, 0.1721, 0.8974], ["B", 0.2887, 0.4763, 0.8025], ["O", 0.6321, 0.7832, 0.7124], ["O", 0.3162, 0.823, 0.7104], ["N", 0.9701, 0.989, 0.9589], ["O", 0.98, 0.8799, 0.7866], ["O", 0.5432, 0.469, 0.9607], ["Ti", 0.0654, 0.9603, 0.8271], ["O", 0.8504, 0.1916, 0.9601], ["Ti", 0.4866, 0.4352, 0.8237], ["O", 0.6719, 0.3436, 0.9578], ["O", 0.6654, 0.3188, 0.6582], ["O", 0.7759, 0.3214, 0.8067], ["Ti", 0.6878, 0.9691, 0.8633], ["O", 0.2198, 0.7272, 0.8382], ["Ti", 0.185, 0.1842, 0.677], ["O", 0.1116, 0.0037, 0.8684], ["O", 0.4934, 0.1253, 0.7053], ["O", 0.7168, 0.8489, 0.6573], ["Ti", 0.0319, 0.6897, 0.9375], ["O", 0.2181, 0.9442, 0.8111], ["B", 0.6068, 0.889, 0.7192], ["Ti", 0.992, 0.3263, 0.6845], ["O", 0.3056, 0.1126, 0.6581], ["O", 0.5478, 0.5719, 0.6602], ["O", 0.514, 0.9886, 0.9592], ["B", 0.4311, 0.0072, 0.8684], ["O", 0.6324, 0.5241, 0.7054], ["Ti", 0.6971, 0.7081, 0.6839], ["N", 0.8185, 0.1621, 0.6598], ["Ti", 0.2848, 0.2706, 0.7568], ["O", 0.7537, 0.157, 0.8637], ["Ti", 0.007, 0.1658, 0.9393], ["Ti", 0.3871, 0.8969, 0.8071], ["O", 0.077, 0.1273, 0.9062], ["B", 0.5913, 0.3995, 0.9444], ["Ti", 0.855, 0.8002, 0.7542], ["Ti", 0.515, 0.8405, 0.9431], ["O", 0.1083, 0.4881, 0.7042], ["O", 0.5622, 0.8567, 0.9009], ["B", 0.9925, 0.6253, 0.7626], ["O", 0.2962, 0.359, 0.7931], ["B", 0.9431, 0.8598, 0.9471], ["O", 0.0987, 0.6736, 0.9013], ["Ti", 0.8994, 0.3234, 0.8784], ["O", 0.9212, 0.5699, 0.8402], ["B", 0.8066, 0.2401, 0.7925], ["Ti", 0.5968, 0.7523, 0.8132], ["Ti", 0.4309, 0.4399, 0.6948], ["Ti", 0.0287, 0.865, 0.6817], ["Ti", 0.2504, 0.7481, 0.8786], ["N", 0.3133, 0.8705, 0.7644], ["O", 0.1801, 0.4961, 0.8018], ["O", 0.3415, 0.3445, 0.6598], ["Ti", 0.8287, 0.4873, 0.6715], ["O", 0.3503, 0.6598, 0.8861], ["O", 0.1725, 0.9886, 0.703], ["N", 0.9858, 0.1658, 0.7046], ["N", 0.0068, 0.0045, 0.6606], ["O", 0.869, 0.8056, 0.7064], ["O", 0.4777, 0.8055, 0.7991], ["B", 0.8874, 0.469, 0.7219], ["N", 0.8357, 0.1536, 0.7791], ["O", 0.332, 0.9344, 0.8893], ["O", 0.9554, 0.2805, 0.9125], ["O", 0.1068, 0.236, 0.7517], ["O", 0.783, 0.6687, 0.8849], ["O", 0.0496, 0.6439, 0.7892], ["O", 0.7271, 0.8222, 0.779], ["O", 0.656, 0.8356, 0.9606], ["O", 0.4771, 0.9311, 0.8528], ["O", 0.3646, 0.6917, 0.9587], ["O", 0.1078, 0.3021, 0.6573], ["Ti", 0.8685, 0.0183, 0.7919], ["O", 0.9106, 0.8113, 0.8422], ["Ti", 0.9095, 0.8546, 0.8831], ["O", 0.6586, 0.6148, 0.8203], ["Ti", 0.6613, 0.1759, 0.6868], ["N", 0.9755, 0.5114, 0.9569], ["O", 0.7214, 0.6081, 0.7534], ["O", 0.8337, 0.6588, 0.6578], ["O", 0.4788, 0.1441, 0.861], ["O", 0.8211, 0.9528, 0.8835], ["Ti", 0.8502, 0.3465, 0.9386], ["B", 0.6131, 0.519, 0.7367], ["B", 0.381, 0.8591, 0.7392], ["O", 0.4772, 0.4258, 0.7429], ["O", 0.9182, 0.0034, 0.7469], ["O", 0.9178, 0.5828, 0.7043], ["O", 0.511, 0.8724, 0.7397], ["O", 0.3851, 0.3738, 0.8573], ["N", 0.6249, 0.4008, 0.8497], ["N", 0.8154, 0.3365, 0.7049], ["Ti", 0.3445, 0.9979, 0.6832], ["O", 0.566, 0.7524, 0.8571], ["O", 0.5214, 0.0711, 0.8047], ["Ti", 0.7775, 0.5927, 0.8485], ["O", 0.0383, 0.4265, 0.8533], ["Ti", 0.2747, 0.6393, 0.695], ["Ti", 0.4718, 0.3032, 0.8809], ["Ti", 0.8395, 0.028, 0.6789], ["O", 0.5659, 0.3783, 0.9152], ["O", 0.0124, 0.7466, 0.7482], ["O", 0.9914, 0.8451, 0.9197], ["O", 0.3776, 0.561, 0.7063]]}, "definitions": "The barrier for holes is the channel's valence edge less the insulator's, and that for electrons is the insulator's conduction edge less the channel's. By our own rule, the glass's valence edge passes over one filled level for every 20 anions, which in oxides usually puts it 0.2 to 0.7 eV under the highest, and with nitrogen can put it further. Its conduction edge passes over up to as many empty levels that are spread over fewer than ten atoms.", "run_times": ["r²SCAN and HSE06 on the channel's crystal (4 atoms): 11 s on 16 vCPUs (Intel Xeon).", "melt, quench and vibrations of the glass with PET-MAD, 6 runs (111 atoms): 938 to 2,331 s each on 4 vCPUs (AMD EPYC, Intel Xeon).", "r²SCAN relaxation of the glass in the DFT code, 6 runs (111 atoms): 244 to 857 s each on 16 vCPUs (AMD EPYC, Intel Xeon).", "levels of the glass in the DFT code, once with HSE06 and twice with dielectric-dependent PBE0, 6 runs (111 atoms): 307 to 549 s each on 16 vCPUs (AMD EPYC, Intel Xeon).", "melt and quench of the insulator on the channel with PET-MAD, 10 runs (295 atoms): 966 to 1,908 s each on 16 vCPUs (AMD EPYC, Intel Xeon).", "r²SCAN relaxation of the stack in the DFT code, 10 runs (385 atoms): 382 to 1,421 s each on 16 vCPUs (AMD EPYC, Intel Xeon)."]}